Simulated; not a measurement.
{"formula": "ScMg2Cu", "space_group": "Cmcm", "property": "Bader charges", "method": {"name": "r²SCAN, with Bader's analysis of the density", "program": "our DFT code", "known_error": "In our tests on over 100 crystals, our DFT code's and VASP's mean charges of an element differed by 0.01 e in the median, and by about 0.3 e at most, in perchlorates, where our DFT code's match a calculation with all the electrons."}, "notes": ["A Bader charge is not an oxidation state: in a salt it's usually smaller, and in an alloy it also counts how the atoms share the space.", "Our own script averages the atoms' charges, and gives any maximum of the density on a bond between two like atoms of a non-metal or metalloid to those atoms.", "Electrons between the atoms, as in an electride, count as an atom's unless the density has a maximum there."], "caution": "Some of these results are doubtful; see the notes after them.", "structure": {"cell": {"a": 3.581, "b": 10.376, "c": 8.449}, "sites": [["Sc", "4c", 0, 0.062, 0.25], ["Mg", "8f", 0, 0.3588, 0.0517], ["Cu", "4c", 0, 0.757, 0.25]], "relaxed_in": "r²SCAN", "starting_structure": "a calculated one from the Alexandria database"}, "values": {"mean_charges_e": {"Sc": 1.3, "Mg": null, "Cu": -3.19}, "mean_basin_volumes_Å3": {"Sc": 15.1, "Mg": 10.2, "Cu": 39.2}, "electrons_outside_the_atoms_per_formula_unit": null}, "ground_state": {"method": "r²SCAN", "program": "our DFT code", "energy_above_hull_meV_per_atom": 36, "magnetic_order": "none"}, "notes_on_the_results": {"notes": ["The density has maxima away from the nuclei, whose 0.38 electrons per formula unit belong to no atom.", "Some are so faint that a small change of the density could remove them. Mg has +1.14 e with them and about +0.95 without, so its charge is not settled.", "The basins leave out 5% of the cell, where the density is under 0.001 electrons per bohr³ or belongs to no atom.", "The remaining notes are on the crystal's structure and ground state.", "Another structure of this formula, one from Alexandria in space group I4/mmm, lies 19 meV per atom below the crystal."]}, "run_times": {"this_property": ["Our DFT code, r²SCAN single point with Bader charges (8 atoms, 576 k-points): 33 s on 4 vCPUs (Intel Xeon)."]}}